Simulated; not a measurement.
{"formula": "Ba3In2P4", "space_group": "C2/c", "property": "Bader charges", "method": {"name": "r²SCAN+rVV10, with Bader's analysis of the density", "program": "our DFT code", "known_error": "In our tests on over 100 crystals, our DFT code's and VASP's mean charges of an element differed by 0.01 e in the median, and by about 0.3 e at most, in perchlorates, where our DFT code's match a calculation with all the electrons."}, "notes": ["Sites are numbered by element in the order of the structure's list, and are given only where an element's atoms differ by 0.05 e or more.", "A Bader charge is not an oxidation state: in a salt it's usually smaller, and in an alloy it also counts how the atoms share the space.", "Our own script averages the atoms' charges, and gives any maximum of the density on a bond between two like atoms of a non-metal or metalloid to those atoms.", "The remaining notes are on the crystal's structure and ground state.", "The gap in r²SCAN+rVV10 is typically 20 to 30% too narrow, by our tests."], "caution": "The crystal's structure or ground state is in some doubt; see the notes after the results.", "structure": {"cell": {"a": 14.012, "b": 10.874, "c": 7.069, "beta": 90.16}, "sites": [["Ba", "4e", 0, 0.0989, 0.25], ["Ba", "8f", 0.1225, 0.3704, 0.5439], ["In", "8f", 0.2037, 0.1224, 0.916], ["P", "8f", 0.1162, 0.3252, 0.027], ["P", "8f", 0.1582, 0.0854, 0.5681]], "relaxed_in": "r²SCAN+rVV10", "starting_structure": "a calculated one from the Materials Project"}, "values": {"mean_charges_e": {"Ba": 1.37, "In": 0.8, "P": -1.43}, "charges_of_unlike_sites_e": {"P1": -1.46, "P2": -1.39}, "mean_basin_volumes_Å3": {"Ba": 28.5, "In": 21.4, "P": 35.2}}, "ground_state": {"method": "r²SCAN+rVV10", "program": "our DFT code", "energy_above_hull_meV_per_atom": 0, "magnetic_order": "none"}, "notes_on_the_results": {"notes": ["The remaining notes are on the crystal's structure and ground state.", "Learned potentials relaxed some other structures of this formula and put them higher, and DFT didn't calculate them, so one may still be lower."]}, "run_times": {"this_property": ["Our DFT code, r²SCAN+rVV10 single point with Bader charges (18 atoms, 90 k-points): 12 s on 16 vCPUs (AMD EPYC)."]}}